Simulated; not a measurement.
{"formula": "AgSn2TeSe3", "space_group": "R-3m", "property": "band gap", "method": {"name": "HSE06, without phonons or spin–orbit coupling, but for the values that name the coupling", "program": "dft", "known_error": "In our tests HSE06 closed several narrow gaps, of up to 0.3 eV, and an optical one of 0.75 eV. A zero can also be false where the real crystal has a lower symmetry."}, "notes": ["The calculation keeps the crystal's symmetry, so it could miss a gap that needs orbitals or charges to order, or atoms to pair."], "values": {"band_gap_eV": 0.0, "band_gap_with_spin_orbit_eV": 0.0}, "structure": {"cell": {"a": 8.217, "c": 19.79}, "sites": [["Ag", "6c", 0, 0, 0.4006], ["Sn", "3a", 0, 0, 0], ["Sn", "9d", 0.5, 0, 0.5], ["Te", "6c", 0, 0, 0.2564], ["Se", "18h", 0.1554, 0.8446, 0.0878]], "relaxed_in": "r²SCAN+rVV10", "starting_structure": "a calculated one from the Alexandria database"}, "ground_state": {"method": "r²SCAN+rVV10", "program": "dft", "energy_above_hull_meV_per_atom": 63, "band_gap_eV": 0.0, "band_gap_with_spin_orbit_eV": 0.0, "magnetic_order": "none"}, "notes_on_the_results": {"notes": ["When HSE06 is made self-consistent with spin–orbit coupling, there is still no gap."]}, "run_times": {"this_property": ["HSE06 single point with band energies (14 atoms, 50 k-points, bands at 6 k-points): 37 s on 16 vCPUs (AMD EPYC).", "HSE06 single point (14 atoms, 50 k-points): 47 s on 16 vCPUs (Intel Xeon).", "r²SCAN+SOC single point with band energies (14 atoms, 4×4×4 k-mesh, with a search for the band edges over many further k-points): 35 s on 16 vCPUs (Intel Xeon).", "HSE06+SOC single point with band energies (14 atoms, 50 k-points, bands at 1 k-point): 12 min on 16 vCPUs (Intel Xeon).", "r²SCAN single point, 2 runs (14 atoms): 10 s (3×3×3 k-mesh) and 37 s (6×6×6 k-mesh) on 4 vCPUs (Intel Xeon).", "r²SCAN single point with band energies (14 atoms, 5×5×5 k-mesh, bands at 65 k-points): 20 s on 16 vCPUs (Intel Xeon).", "Together these used 3.9 vCPU-hours."]}}